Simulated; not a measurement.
{"formula": "RuSi", "space_group": "P2_13", "property": "core-level binding energy in X-ray photoemission", "of": {"line": "Si 2p3/2"}, "method": {"name": "HSE06 without the valence electrons' spin–orbit coupling, with a core electron taken out of one atom in a supercell of 64 atoms, and the valence electrons relaxed (ΔSCF)", "program": "dft", "known_error": "In our tests without moments, this calculation in HSE06 missed 25 measured lines of B to Ti by 0.45 eV on average, mostly on the low side."}, "notes": ["The hole leaves the supercell charged. The DFT code adds 0.06 eV for its periodic images, with the electrons' permittivity of 34.2 that it gives in r²SCAN.", "Counted from the valence band's top, an energy tells as much of that top as of the atom's charge, and a spectrum that is counted from the Fermi level would lie higher.", "The energies are the calculation's own, with no measured line to set their scale. In the supercell, the DFT code's search for a lower state of the electrons was off. Satellites, vibrations and surfaces are left out.", "The remaining notes are on the crystal's structure and ground state.", "In an intermetallic compound, boride, carbide or silicide of a transition metal, the gap in r²SCAN can be too wide as well as too narrow."], "structure": {"cell": {"a": 4.705}, "sites": [["Ru", "4a", 0.1207, 0.1207, 0.1207], ["Si", "4a", 0.4125, 0.4125, 0.4125]], "relaxed_in": "r²SCAN", "starting_structure": "a calculated one from the Materials Project"}, "values": {"binding_energy_from_the_valence_band_top_eV": 99.61, "counted_from": "the valence band's top"}, "ground_state": {"method": "r²SCAN", "program": "dft", "energy_above_hull_meV_per_atom": 0, "magnetic_order": "none"}, "notes_on_the_results": {"notes": ["The same calculation in plain r²SCAN gives 101.38 eV. Part of that difference is the core's own, and alike in all of the element's crystals.", "The energies include +0.05 eV, by which a finer search of the k-points moves their zero in the ground state's own functional."]}, "run_times": {"this_property": ["HSE06 single point (8 atoms, 6×6×6 k-mesh): 14 s on 16 vCPUs (AMD EPYC).", "r²SCAN DFPT permittivity and Born charges with their ground state (8 atoms, 432 k-points, 1,024-point k-mesh for the density and further k-points of its own for the field's response): 25 s on 16 vCPUs (AMD EPYC).", "pydefect, image-charge correction: 2 s on 4 vCPUs (AMD EPYC).", "HSE06 ΔSCF core-level binding energy from a ground state and a spin-polarised core-hole run (64 atoms, 3×3×3 k-mesh): 31 min on 32 vCPUs (AMD EPYC).", "r²SCAN single point (8 atoms, 6×6×6 k-mesh): 5 s on 4 vCPUs (AMD EPYC).", "r²SCAN ΔSCF core-level binding energy from a ground state and a spin-polarised core-hole run (64 atoms, 3×3×3 k-mesh): 1.9 min on 16 vCPUs (AMD EPYC).", "Together these used 17 vCPU-hours."]}}